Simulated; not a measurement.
{"formula": "Sr2ScSbO6", "space_group": "C2/m", "property": "spin–orbit splittings at the band edges", "method": {"name": "r²SCAN with spin–orbit coupling", "program": "dft", "known_error": "In our tests on 11 semiconductors with no atom heavier than tellurium, r²SCAN's split-off energies were typically 5% under the measured ones (in Carrier and Wei, arXiv:cond-mat/0403409), while its gaps are usually too narrow, and its spin splittings have had only one test against measurement (Sakano et al., arXiv:1205.3005)."}, "notes": ["The bands, and so the gap, were made self-consistent with spin–orbit coupling, with no atom moved.", "The crystal has an inversion, which with time reversal keeps every level twofold, so no band's spins are split.", "Coordinates of k are in the reciprocal axes of the conventional cell.", "The remaining notes are on the crystal's structure and ground state.", "The gap in r²SCAN is typically 20 to 30% too narrow, by our tests."], "structure": {"cell": {"a": 9.837, "b": 5.686, "c": 5.719, "beta": 125.42}, "sites": [["Sr", "4i", 0.2495, 0, 0.7449], ["Sc", "2a", 0, 0, 0], ["Sb", "2d", 0, 0.5, 0.5], ["O", "4i", 0.2569, 0, 0.1962], ["O", "8j", 0.0323, 0.2556, 0.2897]], "relaxed_in": "r²SCAN", "starting_structure": "a calculated one from the Open Quantum Materials Database"}, "values": {"r²SCAN_gap_without_the_coupling_eV": 4.45, "r²SCAN_gap_with_the_coupling_eV": 4.45, "valence_top_at": "zone-boundary point k = (1, 0, 0)", "conduction_bottom_at": "zone-boundary point k = (1, 0, 0)", "valence_spin_splitting_meV": 0, "valence_spin_splitting_coefficient_α_eV_Å": 0, "conduction_spin_splitting_meV": 0, "conduction_spin_splitting_coefficient_α_eV_Å": 0}, "ground_state": {"method": "r²SCAN", "program": "dft", "energy_above_hull_meV_per_atom": 0, "magnetic_order": "none"}, "notes_on_the_results": {"notes": ["Without the coupling, neither edge is a threefold level that lies clear of the other bands, so no split-off energy is given."]}, "run_times": {"this_property": ["r²SCAN+SOC single point with band energies (10 atoms, 4×4×4 k-mesh, with a search for the band edges over many further k-points): 10 s on 16 vCPUs (AMD EPYC)."]}}